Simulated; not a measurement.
{"formula": "WMnIr2", "space_group": "I4/mmm", "property": "magnetic ground state among collinear orders", "method": {"name": "r²SCAN", "program": "dft", "known_error": "On metals of V to Ni other than oxides and halides in our tests, it told rightly whether a magnet has a net moment or is an antiferromagnet in 82 of 96, made strong magnets' net moments 14% too large on average, and gave moments to 13 of 22 that have no magnetic order. Its competing phases and elements may have used any of our builds. Put on one zero, their energies agreed within 0.13 meV per atom in nine of ten, but about one magnetic run in fifty ended in another state."}, "notes": ["The moments are spins alone, and a site's is that within a sphere whose radius is about 0.4 of its atom's shortest bond.", "The values with spin–orbit coupling rest on a further run, with no atom moved and the spins started along c. All the others leave it out.", "Plain r²SCAN's moments in the antiferromagnetic metals that we tested were about right where the measured ones are large, but 1 to 2 μB too high where those are about 2 μB or less. Plain r²SCAN also gives moments, small or large, to many metals that have no magnetic order."], "caution": "Some of these results are doubtful; see the notes after them.", "values": {"magnetic_order": "antiferromagnetic", "kind_of_order_is_decided_in_this_method": true, "net_moment_μB_per_formula_unit": 0.0, "site_moments_μB": {"W": [0.46, -0.46], "Mn": [3.34, -3.34]}, "with_spin_orbit": {"sizes_of_spin_moments_μB": {"W": 0.43, "Mn": 3.33}}, "without_it_on_the_same_k_points": {"sizes_of_spin_moments_μB": {"W": 0.45, "Mn": 3.33}}, "list_of_orders": [{"order": "spins opposed in all of the Mn–Mn pairs at 3.94 Å, half at 4.64 Å and all at 7.41 Å", "energy_meV_per_magnetic_atom": -132}, {"order": "the ground state's order (spins opposed in none of the Mn–Mn pairs at 3.94 Å, all at 4.64 Å and none at 7.41 Å)", "energy_meV_per_magnetic_atom": -124}, {"order": "spins opposed in all of the Mn–Mn pairs at 3.94 Å, half at 4.64 Å and none at 7.41 Å", "energy_meV_per_magnetic_atom": -95}, {"order": "spins opposed in half of the Mn–Mn pairs at 3.94 Å, 3/4 at 4.64 Å and none at 7.41 Å", "energy_meV_per_magnetic_atom": -71}, {"order": "parallel spins", "energy_meV_per_magnetic_atom": 0}]}, "structure": {"cell": {"a": 3.904, "c": 7.493}, "sites": [["W", "2a", 0, 0, 0], ["Mn", "2b", 0, 0, 0.5], ["Ir", "4d", 0, 0.5, 0.25]], "relaxed_in": "r²SCAN", "starting_structure": "a calculated one from the Alexandria database"}, "ground_state": {"method": "r²SCAN", "program": "dft", "energy_above_hull_meV_per_atom": 56}, "notes_on_the_results": {"notes": ["By their coarse meshes of k-points, the list's energies can be several meV off.", "Spins are parallel out to 3.90 Å, and opposed in all of the Mn–Mn pairs at 4.65 Å and in none at 5.52 Å. The spins form alternating (001) layers, 3.7 Å apart.", "This is the lowest state found from six collinear starts. The list's distances and energies, per Mn, are from rougher runs with fewer k-points, on the structure relaxed from parallel spins. With the two compared states relaxed and with the full k-points, this state lies 137 meV per Mn below parallel spins. The order that is lowest in the list ends 2.6 meV per Mn above this one. The list leaves out further states, from +10.7 up."]}}